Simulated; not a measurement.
{"formula": "LaMnInSe3", "space_group": "Pnma", "property": "relaxed structure and formation energy", "method": {"name": "r²SCAN+rVV10", "program": "dft"}, "notes": ["A learned potential took the relaxation's first steps, and DFT finished it. No distortion of lower symmetry was looked for, except any that an order of spins or orbitals brings, so the crystal may be unstable against one.", "The hull is built from a list of measured and predicted phases of these elements, in the same method. Most of those were relaxed by a learned potential and then loosely by DFT, which in a few left the potential's cell as it was.", "In our tests the cohesive energies of 22 transition metals missed by 0.4 eV per atom on average, and a compound carries its elements' errors in proportion.", "A label such as Se1 counts that element's sites, in the structure's order.", "Our list of phases has no other structure of this formula, so none was compared.", "Its gap is called direct or indirect in the zone of the magnetic cell, which is twice as large as the crystal's primitive cell and folds its bands.", "Without a U, the gap in r²SCAN+rVV10 of a compound with moments on an open d shell can be several times too narrow.", "r²SCAN+rVV10 can choose the wrong magnetic order, or give one to a crystal that really has none."], "values": {"formation_energy_eV_per_atom": -1.339, "energy_above_hull_meV_per_atom": 62, "cohesive_energy_eV_per_atom": 4.41, "band_gap_eV": 1.37, "gap_is_direct": false, "least_direct_gap_eV": 1.49, "density_g_per_cm3": 5.63, "volume_Å3_per_atom": 26.84, "magnetic_order": "antiferromagnetic", "kind_of_order_is_decided_in_this_method": true, "net_moment_μB_per_formula_unit": 0.0, "dimensions_of_bonding": 3, "is_polar": false, "nearest_neighbours_Å": {"Mn–Se": 2.48, "In–Se": 3.01, "La–Se": 3.01}, "neighbours": {"La": "7 Se at 3.01 to 3.22 Å", "Mn": "4 Se (1 at 2.48, 1 at 2.50 and 2 at 2.55 Å) and 2 In at 3.43 Å [MnSe₄ tetrahedron, angles 103 to 126°]", "In": "7 Se at 3.01 to 3.58 Å and 2 Mn at 3.43 Å [1 more Se at 3.97 Å]", "Se1": "1 Mn at 2.48 Å, 3 La (2 at 3.01 and 1 at 3.06 Å) and 2 In at 3.58 Å", "Se2": "2 Mn at 2.55 Å (118° apart), 2 La at 3.16 and 3.22 Å and 2 In at 3.30 Å", "Se3": "1 Mn at 2.50 Å, 3 In (1 at 3.01 and 2 at 3.35 Å) and 2 La at 3.04 Å"}, "shortest_distances_of_other_pairs_Å": {"La–Mn": 3.88}, "lowest_mixture_of_other_formulas": [{"formula": "La2Se3", "space_group": "Pnma", "share_of_atoms": 0.417, "formation_energy_eV_per_atom": -2.356, "structure_is_by_analogy": true}, {"formula": "MnSe", "space_group": "P6_3/mmc", "share_of_atoms": 0.333, "formation_energy_eV_per_atom": -0.93, "structure_is_from": "the Materials Project"}, {"formula": "InSe", "space_group": "R3m", "share_of_atoms": 0.167, "formation_energy_eV_per_atom": -0.654, "structure_is_from": "the Materials Project"}, {"formula": "In", "share_of_atoms": 0.083}], "energy_above_that_mixture_meV_per_atom": 62}, "structure": {"cell": {"a": 12.049, "b": 4.372, "c": 12.229}, "sites": [["La", "4c", 0.011, 0.25, 0.177], ["Mn", "4c", 0.2585, 0.25, 0.8082], ["In", "4c", 0.1669, 0.25, 0.5119], ["Se", "4c", 0.1077, 0.25, 0.9458], ["Se", "4c", 0.2721, 0.25, 0.2046], ["Se", "4c", 0.4618, 0.25, 0.848]], "relaxed_in": "r²SCAN+rVV10", "before_relaxation": {"source": "a calculated one from the Open Quantum Materials Database", "space_group": "Pnma", "cell": {"a": 11.993, "b": 4.43, "c": 12.371}, "sites": [["La", "4c", 0.0127, 0.25, 0.1774], ["Mn", "4c", 0.2553, 0.25, 0.8044], ["In", "4c", 0.1699, 0.25, 0.5068], ["Se", "4c", 0.107, 0.25, 0.9446], ["Se", "4c", 0.2753, 0.25, 0.2023], ["Se", "4c", 0.459, 0.25, 0.8446]]}}, "notes_on_the_results": {"notes": ["Through its 7 Se, La shares edges with 4 La, 4 Mn and 6 In, and corners with 2 La, 1 Mn and 4 In. Through its 4 Se, Mn shares edges with 4 La and 3 In, and corners with 1 La, 2 Mn (Mn–Se–Mn 118°) and 3 In. Through its 7 Se, In shares faces with 2 In, edges with 6 La, 3 Mn and 2 In, and corners with 4 La and 3 Mn.", "The formation energy is relative to double hcp La, antiferromagnetic δ-Mn (lower in r²SCAN+rVV10 than its usual form), fcc In and trigonal Se."], "on_the_method": {"known_error": "On compounds with a large volume per atom in our tests, it missed measured formation enthalpies by 0.06 eV per atom and volumes by 1.7% on average. Its competing phases and elements may have used any of our builds. Put on one zero, their energies agreed within 0.13 meV per atom in nine of ten, but about one magnetic run in fifty ended in another state."}}, "run_times": {"relaxation_and_ground_state": ["The learned potential PET-OMat, first guess at the structure, which DFT may not use (24 atoms): 10 s on 4 vCPUs (AMD EPYC).", "r²SCAN+rVV10 single point, 18 runs (spin-polarised): from 15 s (24 atoms, 20 k-points) to 68 s (48 atoms, 36 k-points) on 16 vCPUs (AMD EPYC), summing to 8.2 min.", "r²SCAN+rVV10 relaxation, 2 runs (spin-polarised): 58 s (48 atoms, 12 k-points, 5 steps) and 65 s (24 atoms, 32 k-points, 9 steps) on 16 vCPUs (AMD EPYC).", "r²SCAN+rVV10 single point with band energies, 3 runs (48 atoms, 36 k-points, spin-polarised): from 86 s (bands at 15 k-points) to 3.6 min (bands at 56 k-points) on 16 vCPUs (AMD EPYC), summing to 6.8 min.", "Together these used 4.6 vCPU-hours."]}}